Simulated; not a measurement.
{"step": "Ru(PhEt)(chd)* → Ru(cyclo[CH2CHCHCHCHCH])(PhEt)* + H*", "covered_by": "H*, 16 in the cell, or 10.1 a nm²", "abbreviations": {"PhEt": "ethylbenzene, C8H10", "chd": "1,3-cyclohexadiene, C6H8"}, "face": "Ru(0001)", "about": "Part of a network of reactions for the thermal atomic layer deposition of Ru on itself. The slab was cut from the crystal at rev-vdW-DF2's lattice (a = 2.711, c = 4.276 Å), and is 6.4 Å thick, with its lowest 50% of atoms held. In rev-vdW-DF2's tests of this slab with Cl, CO and an adatom, a finer k-mesh than the energies' moved an energy of adsorption by up to 0.01 eV (0.5%), a wider cell (where the site was the same) by 0.01 eV (0.6%), and more held layers by 0.07 eV (3.3%), where the percentages are of those energies' mean size.", "method": "Plane-wave PAW DFT in our DFT code. rev-vdW-DF2 made the structures and vibrations, from starts that learned potentials proposed, and r²SCAN+rVV10, optB88-vdW and RPBE are single points on those structures. optB88-vdW is close kin to rev-vdW-DF2, so their agreement shows little. RPBE has no dispersion, so it binds large fragments too weakly, to the slab and to each other. A star marks what is adsorbed. Energies are electronic, with no zero-point energy unless they say so. PET-MAD ran with D3 dispersion. The slab is Ru100, with its lowest 50 atoms held, in a cell of 1.59 nm² by 27.5 Å, with a dipole correction. Its k-mesh is 2×2 shifted for structures and 3×3 shifted for energies, which are extrapolated from a Gaussian smearing of 0.2 eV. Each energy had a search for lower electronic states. rev-vdW-DF2's also tested for a magnet, and the other methods have spin only where it found one. In a bond or a structure the slab's atoms are marked (s) and the layer's (l), and z is from the slab's highest atom under the layer alone. Atoms count as bonded within 1.22 times the sum of their covalent radii plus 0.1 Å, and hollows of different stacking aren't told apart. Wavenumbers are with the slab held still, so by the reduced mass the stretch of a bond to one of its atoms is too low, by up to about half where that atom is much the lighter. The layer is held still too, so the stretch of a heavy atom's bond to one of its light atoms can be several times too low. The layer's copies are spectators, and whatever the equation names is added to them. Every structure has that same count, which stay whole on the slab but are arranged anew, and its energy is taken against the layer alone, as its own search arranged it, which needn't be the lowest way. What is added can squeeze the spectators into the rest of a small cell, which can cost more than on a wide face at this coverage. Only a metal atom that is added, bare or in a complex, may bond to spectators, and not if one of its ligands is their like. Any other bond to one counts as another species, and so as another step. Whether such a layer would form, or last at a process's temperature, isn't tested here. Each reactant and product is at its lowest found, in a cell of its own with the whole layer. But Ru(PhEt)(chd)* was sought by landing the free molecule, so a lower form may lie behind a barrier. A path may pass through such a form, and the values still count from the given one.", "the_layer_alone_in_rev-vdW-DF2": {"copies_by_their_bonds": {"H to 3 Ru": 16}}, "search": "The learned potential PET-MAD began 18 scans and 40 guesses with the bonds half made, tried tops in 64 further arrangements of the spectators, and refined the lowest. DFT tried 3 of its lowest paths, and a lower one may exist. Moves between sites, of the spectators too, are taken to be faster than the step.", "known_errors": ["Against 15 barriers of small molecules on Ru, Rh, Ir and NiAl, derived from measurements (three are those of functionals that match molecular beams, one of them RPBE), the mean absolute error was 0.41 eV (46% of the mean size) in rev-vdW-DF2, 0.50 (55%) in r²SCAN+rVV10, 0.35 (39%) in optB88-vdW and 0.16 (18%) in RPBE. On average rev-vdW-DF2 put the 7 from the gas 0.56 eV (77%) too low, the 5 splittings on the surface 0.29 eV (31%) too low and the 3 recombinations 0.28 eV (22%) too high. In rev-vdW-DF2, 29 differences between them of over 0.2 eV (0.87 on average) were 58% off, and 86% had the right sign. So rev-vdW-DF2 missed our pass mark (0.2 eV and 25%, with differences under 50% off and 85% right in sign). RPBE met it. Trends between faces are barely tested. No measured case had a halogen, a precursor or a large ligand, or was on Mo or a silicide.", "In all 26 whole reactions that were checked against tabulated enthalpies (of metal halides, carbonyls and RuO₄), all four methods put the way from the gaseous precursor to the film too far uphill, by a mean 1.6 to 1.9 eV a molecule (47% to 57% of the mean size). Their spread doesn't show this error, and how it's shared among the steps is unknown.", "That check is of clean faces. Among spectators only two values were checked, water's binding among O on Ru and CO's barrier to burning among O on Rh (with 0.44 of a layer, against the measured 0.5), and the mean absolute error was 0.18 eV (20% of the mean size) in rev-vdW-DF2, 0.33 (37%) in r²SCAN+rVV10, 0.18 (21%) in optB88-vdW and 0.27 (30%) in RPBE. These are too few for a pass.", "A lower arrangement may exist. A fragment that is no step's reactant has seldom had such a start.", "Of 161 random states and tops on covered faces, a search twice as long from another seed found one lower by over 0.1 eV for 29 (18%), by 1.12 eV at most, and only a higher one for 25. It found one for 1 of the 2 that had none.", "In 14 random cases with no spin in the narrower cells, VASP's r²SCAN+rVV10 gave the saddles' heights over their two ends within 0.008 eV of this program's on average (1.0% of their mean size), and 0.04 eV at worst."], "outcome": "The top is a saddle that was converged on DFT's forces, with a negative curvature along its mode. DFT relaxations from its two sides gave the structures before and after it. Those could stop at 0.05 eV/Å, so either may be a shelf and no true minimum.", "top_above_the_reactants_eV": {"covered": {"rev-vdW-DF2": 1.18, "r²SCAN+rVV10": 1.35, "optB88-vdW": 1.05, "RPBE": 0.71, "range": "0.64 eV, 60% of their mean size (0.30 eV without RPBE)"}, "clean": {"r²SCAN+rVV10": 1.34, "optB88-vdW": 1.04, "RPBE": 0.51}}, "top_above_the_free_molecule_eV": {"covered": {"rev-vdW-DF2": -0.4, "r²SCAN+rVV10": -0.67, "optB88-vdW": -0.47, "RPBE": 1.48, "range": "2.15 eV, 285% of their mean size (0.27 eV without RPBE)", "signs": "differ, but only by RPBE's"}, "clean": {"r²SCAN+rVV10": -1.05, "optB88-vdW": -0.81, "RPBE": 0.9}}, "rise_of_the_top_from_the_clean_face_eV": {"r²SCAN+rVV10": 0.38, "optB88-vdW": 0.34, "RPBE": 0.58, "signs": "agree"}, "rates": {"about": "By transition-state theory, at kT/h over the highest in free energy of the top and the two sides, with no tunnelling, diffusion or count of equivalent paths. Where two fragments meet, a constant is per site, and is to be multiplied by both coverages. The adsorbate's atoms vibrate harmonically on a rigid slab, with imaginary modes and those under 50 cm⁻¹ raised to that, which understates the entropy of what is loosely bound. They leave out the layer's own vibrations and the entropy of its arrangements. The products apart have no energy here, so no rise to them is counted.", "°C": [200, 300, 400], "forward": {"rev-vdW-DF2_zero_point_change_to_the_top_eV": -0.14, "rev-vdW-DF2_prefactor_over_the_top_at_300_°C_per_s": "6.9e+12", "log10_rate_constant_per_s": {"rev-vdW-DF2": [1.7, 3.7, 5.1], "r²SCAN+rVV10": [-0.1, 2.2, 3.8], "optB88-vdW": [3.1, 4.8, 6.0], "RPBE": [6.7, 7.8, 8.6], "range": [6.8, 5.6, 4.8], "range_without_RPBE": [3.2, 2.6, 2.2]}}, "from_the_gas": {"about": "Of an ideal gas that is trapped at every collision, and then either leaves or takes this step, on 15 sites a nm². It assumes a free way to where the path begins, which may be a ready hole in the layer, so the real chance may be orders of magnitude lower.", "collisions_per_site_and_s_at_10_Pa": [4800.0, 4300.0, 4000.0], "log10_chance_per_collision_if_the_way_in_is_free": {"rev-vdW-DF2": [-0.1, -0.6, -1.1], "r²SCAN+rVV10": [0.0, 0.0, -0.1], "optB88-vdW": [0.0, -0.2, -0.7], "RPBE": [-19.6, -17.1, -15.2], "range": [19.6, 17.1, 15.1], "range_without_RPBE": [0.1, 0.6, 1.0]}}}, "in_rev-vdW-DF2": {"apart": {"Ru(PhEt)(chd)*": "C to 1 Ru (×4)", "H*": "H to 3 Ru"}, "along_the_path": {"before": {"eV_against_the_top_on_the_structures_mesh": -0.51, "parting_C26–H27_Å": 1.14, "bonded": "H to 1 Ru"}, "top": {"eV_against_the_top_on_the_structures_mesh": 0.0, "parting_C26–H27_Å": 1.63, "bonded": "C to 1 Ru; H to 1 Ru"}, "after": {"eV_against_the_top_on_the_structures_mesh": -0.34, "parting_C26–H27_Å": 2.37, "bonded": "C to 1 Ru; H to 3 Ru"}}, "at_the_top": {"bonds_to_the_slab_Å": {"C26–Ru(s)": [2.31], "H27–Ru(s)": [1.72]}, "own_bonds_Å": {"C2–C6": 1.53, "Ru1–C9": 2.25, "C6–C9": 1.5, "Ru1–C10": 2.23, "C9–C10": 1.42, "Ru1–C12": 2.21, "C10–C12": 1.42, "Ru1–C14": 2.26, "C12–C14": 1.42, "Ru1–C16": 2.23, "C14–C16": 1.42, "Ru1–C18": 2.24, "C9–C18": 1.42, "C16–C18": 1.42, "Ru1–C20": 2.13, "Ru1–C22": 2.13, "C20–C22": 1.43, "Ru1–C24": 2.18, "C22–C24": 1.45, "C24–C26": 1.51, "C26–C29": 1.51, "Ru1–C32": 2.16, "C20–C32": 1.44, "C29–C32": 1.51}, "bader_charge_e": -0.01, "bader_charges_e": {"Ru1": 0.64, "C2": 0.03, "C6": 0.07, "C9": -0.06, "C10": -0.09, "C12": -0.07, "C14": -0.07, "C16": -0.08, "C18": -0.11, "C20": -0.11, "C22": -0.11, "C24": -0.11, "C26": -0.13, "C29": 0.04, "C32": -0.11}, "work_function_eV": {"the_layer_alone": 5.28, "with_it": 4.18}, "wavenumbers_cm-1": "860i 20 35 43 48 58 83 92 112 146 161 165 215 233 253 308 317 349 365 383 392 404 427 458 479 502 540 558 567 612 626 664 755 769 771 789 812 821 832 851 856 880 893 903 912 927 953 963 978 993 997 1002 1010 1042 1049 1061 1083 1110 1122 1126 1162 1183 1208 1220 1224 1286 1289 1297 1320 1341 1359 1375 1391 1396 1406 1423 1436 1439 1449 1479 1495 1622 2500 2835 2859 2909 2939 2960 2988 3005 3010 3024 3026 3063 3071 3073 3076 3086 3100", "to_the_nearest_spectators_Å": ["H31–H(l) 2.30", "H25–H(l) 2.33", "H17–H(l) 2.46"]}}, "notes": ["In RPBE the reactant lies above the free molecule at this structure, so barriers and rates from that state mean little there."], "doubts": ["The barrier to getting through the layer from the gas has no estimate here, and may be what limits this step."], "run_times": ["a search for a fragment's layers with the learned potential PET-MAD (138 atoms): 2,236 s on 16 vCPUs (AMD EPYC).", "anneals by molecular dynamics, and relaxations with a learned potential, and not DFT (116 atoms): 110 s on one shared H100.", "relaxations with a learned potential, and not DFT (116 atoms): 1 s on one shared H100.", "rev-vdW-DF2 relaxation of a slab in our DFT code, 5 runs (116 atoms): 65 to 161 s each on 16 vCPUs (AMD EPYC, Intel Xeon).", "rev-vdW-DF2 single point on a slab in our DFT code, with a search for lower electronic states, 3 runs (116 atoms): 39 to 868 s each on 16 vCPUs (AMD EPYC).", "a search for a fragment's poses with the learned potential PET-MAD (133 atoms): 677 s on 16 vCPUs (AMD EPYC).", "a search for a step's saddles with the learned potential PET-MAD, 2 runs (133 to 149 atoms): 2,397 to 3,315 s each on 16 vCPUs (AMD EPYC).", "a search for a fragment's poses among spectators with the learned potential PET-MAD (149 atoms): 552 s on 16 vCPUs (AMD EPYC).", "rev-vdW-DF2 search for a saddle and its ends in our DFT code, with the learned potential PET-MAD choosing the steps (149 atoms): 3,572 s on 16 vCPUs (AMD EPYC).", "r²SCAN+rVV10 single point on a slab in our DFT code, with a search for lower electronic states, 2 runs (116 to 149 atoms): 326 to 630 s each on 16 vCPUs (AMD EPYC).", "optB88-vdW single point on a slab in our DFT code, with a search for lower electronic states, 2 runs (116 to 149 atoms): 128 to 197 s each on 16 vCPUs (AMD EPYC).", "RPBE single point on a slab in our DFT code, with a search for lower electronic states, 2 runs (116 to 149 atoms): 71 to 142 s each on 16 vCPUs (AMD EPYC).", "a run of our DFT code that needed more memory (149 atoms): 1,513 s on 16 vCPUs (AMD EPYC).", "rev-vdW-DF2 single point on a slab in our DFT code, with a search for lower electronic states (149 atoms): 704 s on 32 vCPUs (AMD EPYC).", "rev-vdW-DF2 force constants of an adsorbate by finite differences in our DFT code, 6 runs (149 atoms): 1,485 to 2,551 s each on 16 vCPUs (AMD EPYC)."]}